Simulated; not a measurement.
{"formula": "(NH4)2HPO3·H2O", "space_group": "P2_1/c", "property": "band gap", "method": {"name": "HSE06, without phonons or spin–orbit coupling, but for the values that name the coupling", "program": "dft", "known_error": "In our tests on crystals of molecules or rare-gas atoms, HSE06's gap was 2 to 4.6 eV narrower than our G₀W₀'s and 3.8 narrower than one measured band gap, though 0.3 above one edge of absorption."}, "notes": ["HSE06's band edges were sought on its k-mesh, at points where the ground state's bands lie at or near their edges, and where its own levels pointed to a narrower gap. So a place that symmetry doesn't fix is usually taken from those bands, and is only rough.", "Coordinates of k are in the reciprocal axes of the conventional cell."], "values": {"band_gap_eV": 7.27, "gap_type": "indirect, but nearly direct", "valence_top_at": "near k = (0.35, 0, −0.05)", "conduction_bottom_at": "Γ", "least_direct_gap_eV": 7.29, "least_direct_gap_at": "Γ", "band_gap_with_spin_orbit_eV": 7.27}, "structure": {"cell": {"a": 6.231, "b": 8.081, "c": 12.545, "beta": 99.61}, "sites": [["N", "4e", 0.181, 0.1933, 0.351], ["N", "4e", 0.2244, 0.6836, 0.4035], ["H", "4e", 0.044, 0.1213, 0.3245], ["H", "4e", 0.0671, 0.7212, 0.4082], ["H", "4e", 0.1756, 0.199, 0.8058], ["H", "4e", 0.1898, 0.2187, 0.4329], ["H", "4e", 0.2207, 0.5957, 0.3433], ["H", "4e", 0.2402, 0.56, 0.0512], ["H", "4e", 0.2941, 0.6359, 0.4778], ["H", "4e", 0.3152, 0.0726, 0.0999], ["H", "4e", 0.3127, 0.1197, 0.3413], ["H", "4e", 0.3157, 0.7173, 0.8825], ["H", "4e", 0.3976, 0.5617, 0.6859], ["P", "4e", 0.2869, 0.0661, 0.6301], ["O", "4e", 0.1579, 0.0225, 0.7197], ["O", "4e", 0.207, 0.2276, 0.5734], ["O", "4e", 0.3652, 0.5426, 0.6078], ["O", "4e", 0.4676, 0.5633, 0.8317]], "relaxed_in": "r²SCAN+rVV10", "starting_structure": "a calculated one from the Materials Project"}, "ground_state": {"method": "r²SCAN+rVV10", "program": "dft", "energy_above_hull_meV_per_atom": 16, "band_gap_eV": 6.01, "magnetic_order": "none"}, "notes_on_the_results": {"notes": ["Spin–orbit coupling doesn't change the gap in r²SCAN on this structure, and so is taken not to change HSE06's."]}, "run_times": {"this_property": ["HSE06 single point with band energies (72 atoms, 12 k-points, bands at 7 k-points): 25 s on 16 vCPUs (AMD EPYC).", "r²SCAN single point, 2 runs (72 atoms): 9 s (16 k-points) and 11 s (72 k-points) on 16 vCPUs (AMD EPYC).", "r²SCAN single point with band energies, 2 runs (72 atoms, 16 k-points): 11 s (bands at 21 k-points) and 23 s (bands at 90 k-points) on 16 vCPUs (AMD EPYC).", "r²SCAN+SOC single point with band energies (72 atoms, 16 k-points, with a search for the band edges over many further k-points): 23 s on 16 vCPUs (AMD EPYC).", "Together these used 27 vCPU-minutes.", "Of these, the runs added for a study of the band edges with spin–orbit coupling (methods run: r²SCAN, r²SCAN+SOC) used 21 vCPU-minutes.", "A calculation may also rest on runs that weren't added for it."]}}